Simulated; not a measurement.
{"formula": "MnFeO(BO3)", "space_group": "Pnma", "property": "relaxed structure and formation energy", "method": {"name": "r²SCAN+U (U = 1.7 eV on Mn and 2.5 eV on Fe)", "program": "dft", "known_error": "On oxides and halides with a U in our tests, it missed measured formation enthalpies by 0.03 eV per atom and volumes by 1% on average. Its competing phases and elements may have used any of our builds. Put on one zero, their energies agreed within 0.13 meV per atom in nine of ten, but about one magnetic run in fifty ended in another state."}, "notes": ["A learned potential took the relaxation's first steps, and DFT finished it. No distortion of lower symmetry was looked for, except any that an order of spins or orbitals brings, so the crystal may be unstable against one.", "The hull is built from a list of measured and predicted phases of these elements, in the same method. Most of those were relaxed by a learned potential and then loosely by DFT, which in a few left the potential's cell as it was.", "The energies of the metals with a U, and of O₂, F₂ and Cl₂, each have a shift that is fitted to measured formation enthalpies.", "A label such as O1 counts that element's sites, in the structure's order.", "The formation energy is relative to Mn's fitted energy, Fe's fitted energy, α-rhombohedral B and O₂'s fitted energy.", "In our tests on oxides, the gap in r²SCAN with a U missed measured ones by 0.5 eV on average, and was about as often too wide as too narrow.", "r²SCAN+U can choose the wrong magnetic order, or give one to a crystal that really has none."], "values": {"formation_energy_eV_per_atom": -2.169, "energy_above_hull_meV_per_atom": 10, "band_gap_eV": 0.77, "gap_is_direct": true, "least_direct_gap_eV": 0.77, "density_g_per_cm3": 4.32, "volume_Å3_per_atom": 10.18, "magnetic_order": "ferrimagnetic", "kind_of_order_is_decided_in_this_method": true, "net_moment_μB_per_formula_unit": 0.0, "dimensions_of_bonding": 3, "is_polar": false, "nearest_neighbours_Å": {"B–O": 1.35, "Fe–O": 2.01, "Mn–O": 2.08}, "neighbours": {"Mn": "6 O at 2.08 to 2.30 Å [MnO₆ octahedron, uneven bonds, angles 76 to 101°]", "Fe": "6 O at 2.01 to 2.14 Å [FeO₆ octahedron, angles 81 to 103°]", "B": "3 O (1 at 1.35, 1 at 1.39 and 1 at 1.40 Å)", "O1": "3 Fe (1 at 2.01 and 2 at 2.02 Å) and 1 Mn at 2.11 Å", "O2": "1 B at 1.35 Å and 2 Mn at 2.08 Å", "O3": "1 B at 1.39 Å, 1 Fe at 2.05 Å and 2 Mn at 2.26 Å", "O4": "1 B at 1.40 Å, 2 Fe at 2.14 Å and 1 Mn at 2.30 Å"}, "shortest_distances_of_other_pairs_Å": {"Fe–Fe": 2.98, "Mn–Mn": 3.16, "Mn–Fe": 3.35}, "lowest_mixture_of_other_formulas": [{"formula": "MnFe2O4", "space_group": "Fd-3m", "share_of_atoms": 0.5, "formation_energy_eV_per_atom": -1.826}, {"formula": "Mn4B6O13", "space_group": "I-43m", "share_of_atoms": 0.329, "formation_energy_eV_per_atom": -2.493, "structure_is_by_analogy": true}, {"formula": "MnB4O7", "space_group": "Pbca", "share_of_atoms": 0.171, "formation_energy_eV_per_atom": -2.604, "structure_is_from": "the Materials Project"}], "energy_above_that_mixture_meV_per_atom": 10}, "structure": {"cell": {"a": 9.55, "b": 3.158, "c": 9.454}, "sites": [["Mn", "4c", 0.0977, 0.25, 0.1823], ["Fe", "4c", 0.116, 0.25, 0.564], ["B", "4c", 0.1733, 0.25, 0.8678], ["O", "4c", 0.0047, 0.25, 0.3842], ["O", "4c", 0.0325, 0.25, 0.8729], ["O", "4c", 0.2432, 0.25, 0.7387], ["O", "4c", 0.2495, 0.25, 0.994]], "relaxed_in": "r²SCAN+U (U = 1.7 eV on Mn and 2.5 eV on Fe)", "before_relaxation": {"source": "a calculated one from the Materials Project", "space_group": "Pnma", "cell": {"a": 9.674, "b": 3.207, "c": 9.582}, "sites": [["Mn", "4c", 0.1, 0.25, 0.1799], ["Fe", "4c", 0.1167, 0.25, 0.5629], ["B", "4c", 0.1716, 0.25, 0.8671], ["O", "4c", 0.0021, 0.25, 0.3873], ["O", "4c", 0.0317, 0.25, 0.8738], ["O", "4c", 0.2401, 0.25, 0.7387], ["O", "4c", 0.2494, 0.25, 0.9921]]}}, "notes_on_the_results": {"notes": ["Through its 6 O, Mn shares edges with 2 Mn and 2 Fe, and corners with 3 Fe and 5 B. Through its 6 O, Fe shares edges with 2 Mn and 4 Fe, and corners with 3 Mn and 3 B. Through its 3 O, B shares corners with 5 Mn and 3 Fe.", "No other structure of this formula was found to lie lower.", "Occupations of the d shells' natural orbitals, out of 1 for each spin, with U = 2.5 eV on Fe and 1.7 eV on Mn: Mn, majority 1.00 × 2, 0.99, 0.98, 0.97 and minority 0.09 × 2, 0.03 × 2, 0.02; Fe, majority 1.00 × 3, 0.99 × 2 and minority 0.28, 0.25, 0.09, 0.08 × 2.", "The band gap is direct, at Γ. Both edges of the gap belong to the spin of the positive moments."]}, "run_times": {"relaxation_and_ground_state": ["The learned potential PET-OMat, first guess at the structure, which DFT may not use (28 atoms): 11 s on 4 vCPUs (AMD EPYC).", "r²SCAN+U single point, 15 runs (28 atoms, spin-polarised): from 20 s (40 k-points, light settings) to 43 s (32 k-points) on 4 vCPUs (AMD EPYC), summing to 7.0 min.", "r²SCAN+U single point, 46 runs (spin-polarised): from 7 s (28 atoms, 40 k-points, light settings) to 23 s (28 atoms, 128 k-points) on 16 vCPUs (AMD EPYC), summing to 9.8 min.", "r²SCAN+U relaxation, 6 runs (spin-polarised): from 14 s (28 atoms, 81 k-points, 2 steps) to 3.1 min (28 atoms, 144 k-points, 15 steps) on 16 vCPUs (AMD EPYC), summing to 5.6 min.", "r²SCAN+U search for the lowest filling of the orbitals (28 atoms, 12 k-points, spin-polarised, light settings): 57 s on 4 vCPUs (AMD EPYC).", "r²SCAN+U single point with band energies, 2 runs (28 atoms, 144 k-points, spin-polarised): 22 s (bands at 11 k-points) and 31 s (bands at 88 k-points) on 16 vCPUs (AMD EPYC).", "Together these used 4.9 vCPU-hours."]}}